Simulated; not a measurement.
{"formula": "Y3UO7", "space_group": "Cmcm", "property": "electric field gradients and quadrupole couplings", "method": {"name": "r²SCAN+U (U = 1 eV on uranium)", "program": "dft", "known_error": "In our tests on 74 crystals, none a known magnet or with a U, 83 quadrupole couplings lay typically 10% from the measured ones, but small ones can be far off, and in four salts with nearly degenerate d orbitals Fe's Mössbauer splittings were mostly 1.6 to 3 times too large."}, "notes": ["The gradients are for atoms at rest. Vzz is the tensor's principal value of largest size. A coupling is the size of eQVzz/h, for the isotope's tabulated quadrupole moment Q (Stone, IAEA, INDC(NDS)-0833, 2021). A site's number counts its element's sites in the structure's order.", "Spin–orbit coupling is left out, which can move the gradients at and beside U. In our tests it moved some heavy elements' by next to nothing, and Bi's in Bi₂Se₃ by over half.", "The gradients are those of the magnetic state, whose order, uneven filling of the orbitals or slight distortion can give a site a gradient or an asymmetry that the structure's symmetry forbids. Where it makes a site's atoms differ, the largest is given. An NQR line leaves out the hyperfine field of that order, which would split it.", "The remaining notes are on the crystal's structure and ground state.", "The ground state's moments on uranium are the spins alone, without the orbital moments that spin–orbit coupling brings. The real moments on uranium, and their order, may be quite different, or they may vanish.", "In our tests on UO₂, CeO₂ and CeF₃, the gap in r²SCAN+U was about 1 to 3 eV too narrow (against the measured gaps in Chen and Kaltsoyannis, J. Phys. Chem. C 126, 11426, 2022; Lukens et al., Chemical Science, 2023; and Itoh et al., Journal of Luminescence, 2009).", "With spin–orbit coupling a gap in r²SCAN+U is usually too narrow, so it needn't be nearer the real one than the gap without.", "r²SCAN+U can choose the wrong magnetic order, or give one to a crystal that really has none."], "caution": "Some of these results are doubtful; see the notes after them.", "values": {"sites": {"Y1": {"Vzz_1e21_V_per_m2": 8.76, "asymmetry": 0.87}, "Y2": {"Vzz_1e21_V_per_m2": -7.89, "asymmetry": 0.46}, "U": {"Vzz_1e21_V_per_m2": null}, "O1": {"Vzz_1e21_V_per_m2": -2.59, "asymmetry": 0.5, "Vzz_axis": "along a", "isotope": "17O", "quadrupole_coupling_size_MHz": 1.6, "highest_NQR_line_MHz": 0.46}, "O2": {"Vzz_1e21_V_per_m2": 1.37, "asymmetry": 0.75, "Vzz_axis": "along b", "isotope": "17O", "quadrupole_coupling_size_MHz": 0.849, "highest_NQR_line_MHz": 0.234}, "O3": {"Vzz_1e21_V_per_m2": -0.96, "asymmetry": 0.14, "Vzz_axis": "along a", "isotope": "17O", "quadrupole_coupling_size_MHz": 0.597, "highest_NQR_line_MHz": 0.178}, "O4": {"Vzz_1e21_V_per_m2": 1.78, "asymmetry": 0.22, "Vzz_axis": "at 70° to its shortest bond (to U)", "isotope": "17O", "quadrupole_coupling_size_MHz": 1.1, "highest_NQR_line_MHz": 0.327}}}, "structure": {"cell": {"a": 7.549, "b": 10.734, "c": 7.668}, "sites": [["Y", "4a", 0, 0, 0], ["Y", "8g", 0.232, 0.2627, 0.25], ["U", "4b", 0, 0.5, 0], ["O", "4c", 0, 0.1338, 0.25], ["O", "4c", 0, 0.4041, 0.25], ["O", "4c", 0, 0.8661, 0.25], ["O", "16h", 0.212, 0.3745, 0.5304]], "relaxed_in": "r²SCAN+U (U = 1 eV on uranium)", "starting_structure": "a calculated one from the Alexandria database"}, "ground_state": {"method": "r²SCAN+U", "program": "dft", "energy_above_hull_meV_per_atom": 37, "magnetic_order": "ferromagnetic", "kind_of_order_is_decided_in_this_method": false}, "notes_on_the_results": {"notes": ["In 10²¹ V/m², Vzz comes out as +88.8 (asymmetry 0.18) at U. That isn't given as a value, since the f shell may be partly filled, and this calculation can't be relied on for which of its orbitals are filled.", "By Löwdin's projections, O1's p orbital along the axis of Vzz holds 1.70 electrons, and the two across it 1.67 each on average; O2's p orbital along the axis of Vzz holds 1.61 electrons, and the two across it 1.62 each on average; O4's p orbital along the axis of Vzz holds 1.63 electrons, and the two across it 1.63 each on average. These counts move charge from anions to cations, so they compare only between sites with like neighbours, and to about 0.03 electron. In our tests an imbalance of under 0.2 electron followed the gradient poorly.", "Where the asymmetry is near 1, Vzz's sign and axis say little.", "The remaining notes are on the crystal's structure and ground state.", "The magnetic order is undecided, since the lowest states are too close to rank with confidence.", "The electrons with a U may settle in several states, and this is the lowest that a search found in this cell."]}, "run_times": {"this_property": ["r²SCAN+U single point with electric field gradients (22 atoms, 128 k-points, spin-polarised): 36 s on 16 vCPUs (Intel Xeon).", "r²SCAN+U single point (22 atoms, 128 k-points, spin-polarised): 42 s on 16 vCPUs (Intel Xeon).", "Together these used 21 vCPU-minutes."]}}